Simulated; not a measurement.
{"formula": "Ba2Mg4Ge3Bi", "space_group": "P-4m2", "property": "Bader charges", "method": {"name": "r²SCAN, with Bader's analysis of the density", "program": "our DFT code", "known_error": "In our tests on over 100 crystals, our DFT code's and VASP's mean charges of an element differed by 0.01 e in the median, and by about 0.3 e at most, in perchlorates, where our DFT code's match a calculation with all the electrons."}, "notes": ["Sites are numbered by element in the order of the structure's list, and are given only where an element's atoms differ by 0.05 e or more.", "A Bader charge is not an oxidation state: in a salt it's usually smaller, and in an alloy it also counts how the atoms share the space.", "Our own script averages the atoms' charges, and gives any maximum of the density on a bond between two like atoms of a non-metal or metalloid to those atoms.", "Electrons between the atoms, as in an electride, count as an atom's unless the density has a maximum there.", "The values leave out spin–orbit coupling."], "structure": {"cell": {"a": 4.829, "c": 11.311}, "sites": [["Ba", "2g", 0, 0.5, 0.2462], ["Mg", "1a", 0, 0, 0], ["Mg", "1b", 0.5, 0.5, 0], ["Mg", "2g", 0, 0.5, 0.6397], ["Ge", "1c", 0.5, 0.5, 0.5], ["Ge", "2g", 0, 0.5, 0.8725], ["Bi", "1d", 0, 0, 0.5]], "relaxed_in": "r²SCAN", "starting_structure": "a calculated one from the Alexandria database"}, "values": {"mean_charges_e": {"Ba": 1.22, "Mg": 1.48, "Ge": -2.31, "Bi": -1.43}, "charges_of_unlike_sites_e": {"Ge1": -1.5, "Ge2": -2.72}, "mean_basin_volumes_Å3": {"Ba": 29.1, "Mg": 7.9, "Ge": 44.1, "Bi": 41.8}}, "ground_state": {"method": "r²SCAN", "program": "our DFT code", "energy_above_hull_meV_per_atom": 75, "magnetic_order": "none"}, "run_times": {"this_property": ["Our DFT code, r²SCAN single point with Bader charges (10 atoms, 300 k-points): 35 s on 4 vCPUs (AMD EPYC)."]}}